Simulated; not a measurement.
{"material": "amorphous Ge₂₁Sb₁₂Te₆₇", "family": "selector and phase-change alloys", "design": {"base": "Te", "second": "Ge", "second_percent": 21, "third": "Sb", "third_percent": 12, "fourth": null, "fourth_percent": 0}, "nominal_atomic_percent": {"Ge": 21.0, "Sb": 12.0, "Te": 67.0}, "method": "One cell of this glass, which learned potentials quenched from the melt and DFT then relaxed. One cell's values scatter about the glass's. The melts were cooled under a load, which was chosen to bring six trial glasses near their measured densities. So fast a quench leaves more disorder than a real glass has, and the composition may really crystallise or unmix. VASP then calculated the cells in r²SCAN+rVV10 at one k-point, without spin. A cell counts as relaxed if no force is over 0.15 eV/Å. A learned potential proposes how the ions follow a strain or a field, and directions in which it slides are pinned. That can leave one cell's modulus a fifth too high. The moduli are Voigt's averages, an upper bound. Neighbours are counted within 0.4 Å of the sum of their covalent radii but not across four-membered rings, and their means are over the atoms. The mean bond length averages each kind of bond's median. The formation energy is from the elements' crystals and molecules, whose runs had their own cutoff and k-meshes, with no correction. The electrons' responses are plain r²SCAN's. The spectrum is of independent electrons on a finer mesh, with the empty bands raised by HSE06's shift. Tauc's line is fitted where α is 100,000 to 400,000 per cm. The index is at 1550 nm, from that spectrum alone. The index leaves out the defects' absorption, below the Tauc gap or under 0.25 eV in r²SCAN. A nearly gapless cell's index can be a fifth from the others'.", "check_against_measurements": {"summary": "Against measurements on chalcogenide films and glasses, this method's mean error, and its root-mean-square error in a change, were: density 3% low and 4% (32 cases, and 1 with no value); Young's modulus 14% low and 20% (32 cases); index 7% high and 11% (18 cases); dielectric constant κ 4% high and 24% (8 cases, and 2 with no value); Tauc gap 22% low and 29% (27 cases). Over amorphous materials of all sorts, they were 1% high and 2% for 50 bond lengths, and 1% high and 13% for 53 coordination numbers. Between like materials the Tauc gap did no better than predicting no change. There were too few cases to judge dielectric constant κ. No formation energy or thermal conductivity was compared.", "properties": {"density": {"bar": "met", "least_change_taken_as_resolved": "10%"}, "Young's modulus": {"bar": "missed, with an error in a change of 20%, against a bar of 13% and 44% for predicting no change", "least_change_taken_as_resolved": "22%"}, "refractive index": {"bar": "missed, with an error in a change of 11%, against a bar of 3.5% and 22% for predicting no change", "least_change_taken_as_resolved": "13%"}, "mean bond length": {"bar": "missed, with an error in a change of 2.7% among films, against a bar of 2% and 22% for predicting no change", "least_change_taken_as_resolved": "4%"}, "mean coordination number": {"bar": "missed, with an error in a change of 13% (15% among films), against a bar of 10% and 69% for predicting no change", "least_change_taken_as_resolved": "17%"}}, "failed": {"Tauc gap, between like materials": "an error in a change of 29%, against a bar of 9% and 24% for predicting no change"}}, "atoms_in_the_cell": {"Ge": 21, "Sb": 12, "Te": 67}, "density_g_per_cm3": 5.519, "youngs_modulus_gpa": 20.677, "mean_coordination": 2.64, "mean_bond_length_angstrom": 2.733, "formation_energy_ev_per_atom": 0.036, "bulk_modulus_gpa": 17.074, "shear_modulus_gpa": 7.964, "failures": [], "structure_from_the_learned_potential": {"cubic_cell_side_angstrom": 14.972, "positions_angstrom": {"Ge": [[2.535, 6.979, 8.301], [3.947, 10.571, 6.727], [7.718, 7.898, 5.348], [3.049, 7.267, 10.741], [9.877, 1.312, 5.836], [1.012, 0.487, 8.584], [6.397, 0.715, 14.942], [7.866, 3.22, 8.47], [11.719, 3.967, 0.326], [9.761, 4.649, 4.117], [2.279, 3.779, 10.178], [13.909, 13.637, 6.613], [10.522, 7.675, 13.98], [9.919, 11.84, 13.272], [11.247, 4.644, 11.371], [1.463, 10.701, 11.245], [9.739, 6.005, 8.259], [0.642, 12.101, 7.623], [3.966, 5.978, 1.705], [1.611, 9.683, 1.545], [6.562, 0.216, 11.518]], "Sb": [[9.013, 11.077, 7.012], [8.605, 4.414, 12.239], [2.73, 3.117, 14.574], [13.044, 10.795, 2.214], [7.004, 13.058, 4.193], [9.347, 9.393, 10.603], [0.11, 6.328, 1.814], [0.323, 14.747, 0.751], [14.404, 1.577, 11.846], [13.547, 3.492, 7.234], [5.972, 2.493, 2.091], [3.264, 13.394, 4.147]], "Te": [[8.743, 10.233, 4.285], [11.301, 7.449, 9.741], [11.835, 5.627, 2.484], [10.234, 6.863, 5.856], [5.417, 8.164, 1.07], [9.493, 14.786, 3.726], [12.924, 14.935, 2.291], [4.979, 8.835, 11.401], [2.7, 1.267, 10.488], [14.398, 5.935, 6.016], [8.256, 7.214, 12.715], [0.669, 11.922, 2.601], [5.538, 4.287, 14.938], [13.988, 13.312, 13.667], [1.853, 5.842, 14.582], [0.828, 8.188, 11.756], [10.197, 8.234, 1.542], [3.527, 9.731, 14.756], [7.228, 5.738, 8.878], [7.127, 12.91, 10.378], [2.566, 2.442, 2.378], [2.76, 13.576, 7.841], [11.639, 2.026, 12.046], [2.095, 7.765, 3.308], [7.203, 13.252, 7.031], [0.155, 3.738, 2.999], [3.952, 5.038, 11.716], [14.434, 11.607, 9.892], [14.344, 9.15, 0.26], [5.274, 0.305, 4.836], [14.749, 2.404, 14.528], [14.721, 4.192, 10.679], [8.177, 10.113, 0.808], [8.929, 2.308, 1.887], [3.089, 4.457, 7.802], [12.486, 5.986, 13.603], [4.726, 10.972, 4.048], [11.449, 0.004, 14.871], [13.067, 8.676, 4.083], [9.894, 12.577, 0.778], [3.753, 10.906, 9.999], [9.075, 4.594, 0.083], [10.108, 14.782, 7.955], [10.508, 3.535, 8.763], [8.4, 0.935, 13.214], [12.018, 12.42, 5.285], [6.453, 13.223, 1.066], [12.866, 0.263, 8.445], [10.798, 11.697, 9.405], [7.389, 9.319, 8.437], [1.351, 10.174, 6.126], [4.283, 7.873, 6.631], [0.129, 0.106, 4.799], [7.411, 11.331, 12.665], [14.889, 7.244, 8.411], [5.461, 4.998, 4.02], [1.694, 12.214, 13.339], [7.759, 2.863, 5.86], [11.969, 2.702, 4.975], [4.532, 0.118, 13.173], [3.724, 13.774, 1.328], [7.64, 6.377, 2.997], [11.597, 9.813, 12.894], [1.169, 2.223, 6.424], [11.066, 13.464, 11.613], [12.576, 10.009, 6.513], [5.905, 1.767, 9.49]]}}, "structure_relaxed_by_dft": {"cubic_cell_side_angstrom": 15.14, "positions_angstrom": {"Ge": [[2.678, 6.93, 8.392], [3.723, 10.691, 6.777], [7.735, 7.834, 5.605], [3.296, 7.164, 10.826], [9.925, 1.436, 5.799], [0.84, 0.388, 8.821], [6.611, 0.706, 14.992], [8.047, 3.435, 8.478], [12.342, 4.285, 0.211], [9.861, 4.74, 4.198], [2.553, 3.665, 10.162], [13.752, 13.656, 6.869], [10.714, 7.989, 14.13], [9.919, 12.12, 13.328], [11.738, 4.906, 11.456], [1.448, 10.621, 11.371], [9.887, 6.154, 8.418], [0.322, 12.035, 7.763], [4.634, 5.945, 1.309], [1.383, 9.805, 1.696], [6.805, 0.437, 11.593]], "Sb": [[8.985, 11.158, 7.032], [9.127, 4.588, 12.395], [2.869, 2.747, 0.23], [12.933, 10.829, 2.44], [6.968, 13.199, 4.223], [9.424, 9.624, 10.69], [0.02, 6.345, 1.697], [0.304, 14.304, 1.035], [14.845, 1.595, 12.035], [13.641, 3.524, 7.415], [6.603, 2.494, 1.9], [3.172, 13.882, 3.888]], "Te": [[8.56, 10.167, 4.369], [11.441, 7.763, 9.74], [12.178, 5.858, 2.508], [10.348, 6.846, 5.93], [5.332, 8.431, 1.268], [9.475, 15.072, 3.722], [13.018, 15.081, 2.286], [5.038, 8.922, 11.552], [2.941, 1.129, 10.293], [14.6, 5.939, 6.244], [8.477, 7.316, 12.879], [0.455, 11.968, 3.011], [6.135, 4.348, 14.97], [14.194, 13.336, 13.856], [2.392, 5.586, 15.101], [1.019, 8.043, 11.869], [10.333, 8.478, 1.567], [3.315, 9.849, 15.045], [7.333, 5.913, 8.943], [7.068, 13.213, 10.541], [2.441, 2.781, 3.051], [2.436, 13.531, 7.993], [12.152, 2.379, 12.476], [1.757, 7.835, 3.393], [7.133, 13.301, 7.043], [14.997, 3.901, 3.114], [4.215, 4.897, 11.738], [14.452, 11.39, 10.097], [14.309, 9.388, 0.373], [5.326, 0.392, 4.608], [0.15, 2.122, 14.804], [0.041, 4.148, 10.768], [8.292, 10.274, 0.728], [9.482, 2.265, 1.669], [3.182, 4.432, 7.76], [12.779, 6.406, 13.628], [4.53, 11.401, 4.063], [11.841, 14.934, 14.885], [13.081, 8.743, 4.33], [9.964, 12.697, 0.711], [3.704, 10.801, 10.006], [9.667, 4.695, 0.06], [10.035, 15.049, 7.913], [10.657, 3.672, 8.989], [8.683, 0.934, 13.365], [11.92, 12.506, 5.39], [6.345, 13.416, 0.915], [12.73, 0.227, 8.636], [10.742, 11.969, 9.422], [7.397, 9.426, 8.569], [1.126, 10.129, 6.237], [4.139, 7.98, 6.519], [14.937, 15.104, 5.032], [7.412, 11.527, 12.712], [0.055, 7.191, 8.693], [5.06, 5.048, 3.755], [1.814, 12.192, 13.413], [7.895, 3.173, 5.828], [12.061, 2.855, 5.092], [4.72, 0.729, 13.171], [3.635, 14.069, 1.044], [7.535, 6.38, 3.224], [11.658, 10.143, 12.947], [0.953, 2.024, 6.554], [11.024, 13.776, 11.665], [12.302, 10.072, 6.692], [6.28, 1.71, 9.31]]}}, "run_times": ["melt and quench on a learned NEP in LAMMPS, and an anneal on PET-MAD-S 1.6, 6 runs (100 atoms): 925 to 1,227 s each on 4 vCPUs (AMD EPYC).", "r²SCAN+rVV10 relaxation in VASP, 6 runs (100 atoms): 559 to 1,757 s each on 16 vCPUs (AMD EPYC, Intel Xeon).", "r²SCAN response to a field in VASP, 3 runs (100 atoms): 3,051 to 9,759 s each on 16 vCPUs (AMD EPYC).", "r²SCAN+rVV10 force constants in VASP, 3 runs (100 atoms): 702 to 810 s each on 16 vCPUs (AMD EPYC).", "r²SCAN+rVV10 elastic constants in VASP, 6 runs (100 atoms): 951 to 1,652 s each on 16 vCPUs (AMD EPYC, Intel Xeon).", "HSE06 levels in VASP, 4 runs (100 atoms): 208 to 315 s each on 16 vCPUs (AMD EPYC, Intel Xeon).", "r²SCAN optical spectrum in VASP, 4 runs (100 atoms): 721 to 1,848 s each on 16 vCPUs (AMD EPYC).", "r²SCAN response to a field in VASP, with no result: 64 s on 16 vCPUs (Intel Xeon)."]}